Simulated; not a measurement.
{"formula": "K2W3O9(TeO3)", "space_group": "P2_1/c", "property": "spin–orbit splittings at the band edges", "method": {"name": "r²SCAN with spin–orbit coupling", "program": "dft", "known_error": "In our tests on 11 semiconductors with no atom heavier than tellurium, r²SCAN's split-off energies were typically 5% under the measured ones (in Carrier and Wei, arXiv:cond-mat/0403409), while its gaps are usually too narrow, and its spin splittings have had only one test against measurement (Sakano et al., arXiv:1205.3005)."}, "notes": ["The bands, and so the gap, were made self-consistent with spin–orbit coupling, with no atom moved.", "The crystal has an inversion, which with time reversal keeps every level twofold, so no band's spins are split.", "Coordinates of k are in the reciprocal axes of the conventional cell.", "The remaining notes are on the crystal's structure and ground state.", "The gap in r²SCAN is typically 20 to 30% too narrow, by our tests.", "With spin–orbit coupling a gap in r²SCAN is usually too narrow, so it needn't be nearer the real one than the gap without."], "caution": "The crystal's structure or ground state is in some doubt; see the notes after the results.", "values": {"r²SCAN_gap_without_the_coupling_eV": 2.93, "r²SCAN_gap_with_the_coupling_eV": 2.78, "valence_top_at": "near k = (0.04, 0, −0.04)", "conduction_bottom_at": "near k = (0.04, 0, −0.04)", "valence_spin_splitting_meV": 0, "valence_spin_splitting_coefficient_α_eV_Å": 0, "conduction_spin_splitting_meV": 0, "conduction_spin_splitting_coefficient_α_eV_Å": 0}, "structure": {"cell": {"a": 7.306, "b": 11.76, "c": 14.555, "beta": 119.47}, "sites": [["K", "4e", 0.1251, 0.0627, 0.3805], ["K", "4e", 0.1674, 0.0454, 0.9181], ["W", "4e", 0.1693, 0.2489, 0.6605], ["W", "4e", 0.2998, 0.7415, 0.3183], ["W", "4e", 0.35, 0.7021, 0.0778], ["Te", "4e", 0.448, 0.5066, 0.6986], ["O", "4e", 0.0377, 0.7325, 0.9755], ["O", "4e", 0.0492, 0.6882, 0.3036], ["O", "4e", 0.1631, 0.1161, 0.7147], ["O", "4e", 0.1944, 0.0794, 0.1329], ["O", "4e", 0.2296, 0.6158, 0.7854], ["O", "4e", 0.2544, 0.6951, 0.186], ["O", "4e", 0.3068, 0.5574, 0.0522], ["O", "4e", 0.3395, 0.6202, 0.5962], ["O", "4e", 0.3786, 0.1973, 0.3142], ["O", "4e", 0.3998, 0.2231, 0.6457], ["O", "4e", 0.4071, 0.7378, 0.9702], ["O", "4e", 0.4308, 0.5771, 0.3695]], "relaxed_in": "r²SCAN", "starting_structure": "a measured one from the Crystallography Open Database"}, "ground_state": {"method": "r²SCAN", "program": "dft", "energy_above_hull_meV_per_atom": 0, "magnetic_order": "none"}, "notes_on_the_results": {"notes": ["Without the coupling, neither edge is a threefold level that lies clear of the other bands, so no split-off energy is given.", "The remaining notes are on the crystal's structure and ground state.", "The ground state's band edges weren't searched for again with spin–orbit coupling, so its gap with that may be too wide."]}, "run_times": {"this_property": ["r²SCAN+SOC single point with band energies (72 atoms, 8 k-points, with a search for the band edges over many further k-points): 1.9 min on 16 vCPUs (Intel Xeon)."]}}